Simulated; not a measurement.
{"formula": "CsN3S2O4", "space_group": "P2_1/c", "property": "elastic stiffness", "method": {"name": "r²SCAN, from the stresses under strains of about 1% with the atoms relaxed, at 0 K", "program": "dft", "known_error": "In our tests of r²SCAN on semiconductors and insulators without moments, the bulk modulus was typically 6% from the measured one (167 crystals), and the shear modulus 4%, mostly too high (57)."}, "notes": ["The constants are the independent ones, in Voigt's notation, with x along a and y in the plane of a and b.", "The first three moduli are a polycrystal's, as Hill's means of Reuss's and Voigt's bounds, and they give the sound speeds and the Debye temperature. The hydrostatic bulk modulus is a single crystal's, in the limit of zero pressure. The minimum conductivity is Cahill's estimate of what vibrations alone would carry in the same solid fully disordered, at high temperature, and isn't the crystal's.", "An elastically stable crystal can still have unstable vibrations.", "The remaining notes are on the crystal's structure and ground state.", "r²SCAN makes azides too stable beside N₂. So an azide can seem stable though the real one would release energy by giving off N₂.", "The gap in r²SCAN is typically 20 to 30% too narrow, by our tests."], "structure": {"cell": {"a": 9.128, "b": 10.517, "c": 8.181, "beta": 109.49}, "sites": [["Cs", "4e", 0.2015, 0.0819, 0.3999], ["N", "4e", 0.0495, 0.7166, 0.9218], ["N", "4e", 0.1407, 0.7216, 0.5203], ["N", "4e", 0.2371, 0.6545, 0.6191], ["S", "4e", 0.2802, 0.0037, 0.9373], ["S", "4e", 0.4561, 0.7286, 0.2338], ["O", "4e", 0.1678, 0.5411, 0.2752], ["O", "4e", 0.228, 0.1109, 0.0165], ["O", "4e", 0.4356, 0.6363, 0.0946], ["O", "4e", 0.432, 0.1713, 0.7616]], "relaxed_in": "r²SCAN", "starting_structure": "a measured one from the Crystallography Open Database"}, "values": {"bulk_modulus_GPa": 12.2, "shear_modulus_GPa": 6.2, "young_modulus_GPa": 16.0, "poisson_ratio": 0.28, "elastically_stable": true, "elastic_constants_GPa": {"C11": 18.6, "C12": 8.4, "C13": 9.3, "C22": 21.2, "C23": 8.0, "C33": 18.6, "C44": 7.7, "C55": 6.0, "C66": 7.3, "C15": 0.8, "C25": -0.8, "C35": 0.6, "C46": 0.7}, "density_g_per_cm3": 2.72, "hydrostatic_bulk_modulus_GPa": 12.2, "bulk_modulus_bounds_GPa": [12.2, 12.2], "shear_modulus_bounds_GPa": [6.1, 6.4], "universal_anisotropy_index": 0.23, "bulk_over_shear_modulus": 1.95, "young_moduli_along_x_y_z_GPa": [12.8, 16.1, 13.1], "linear_compressibilities_along_x_y_z_per_TPa": [28.1, 24.9, 29.1], "longitudinal_sound_speed_km_per_s": 2.75, "transverse_sound_speed_km_per_s": 1.52, "mean_sound_speed_km_per_s": 1.69, "debye_temperature_K": 190, "minimum_lattice_thermal_conductivity_W_per_m_K": 0.46}, "ground_state": {"method": "r²SCAN", "program": "dft", "energy_above_hull_meV_per_atom": 306, "magnetic_order": "none"}, "run_times": {"this_property": ["r²SCAN relaxation in a fixed cell for the elastic constants, 9 runs (40 atoms, 36 k-points): from 54 s (7 steps) to 2.3 min (11 steps) on 16 vCPUs (Intel Xeon), summing to 15 min."]}}